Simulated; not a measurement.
{"formula": "LaMg4Ag5", "space_group": "P4/mmm", "property": "electric field gradients and quadrupole couplings", "method": {"name": "r²SCAN", "program": "dft", "known_error": "In our tests on 74 crystals, 83 quadrupole couplings of various elements lay typically 10% from the measured ones, and within 25% four times in five, though small ones can be far off."}, "notes": ["The gradients are for atoms at rest. Vzz is the tensor's principal value of largest size. A coupling is the size of eQVzz/h, for the isotope's tabulated quadrupole moment Q (Stone, IAEA, INDC(NDS)-0833, 2021). A site's number counts its element's sites in the structure's order."], "values": {"sites": {"La": {"Vzz_1e21_V_per_m2": -20.6, "asymmetry": 0.0, "Vzz_axis": "along c", "isotope": "139La", "quadrupole_coupling_size_MHz": 103, "highest_NQR_line_MHz": 22.0}, "Mg1": {"Vzz_1e21_V_per_m2": 0.11, "asymmetry": 0.0, "isotope": "25Mg", "quadrupole_coupling_size_MHz": 0.51, "highest_NQR_line_MHz": 0.153}, "Mg2": {"Vzz_1e21_V_per_m2": 0.08, "asymmetry": 0.0, "isotope": "25Mg", "quadrupole_coupling_size_MHz": 0.39, "highest_NQR_line_MHz": 0.117}, "Ag1": {"Vzz_1e21_V_per_m2": -0.95, "asymmetry": 0.0}, "Ag2": {"Vzz_1e21_V_per_m2": -1.03, "asymmetry": 0.0}, "Ag3": {"Vzz_1e21_V_per_m2": -1.3, "asymmetry": 0.0}}}, "structure": {"cell": {"a": 3.358, "c": 17.459}, "sites": [["La", "1a", 0, 0, 0], ["Mg", "2g", 0, 0, 0.2215], ["Mg", "2g", 0, 0, 0.4078], ["Ag", "1d", 0.5, 0.5, 0.5], ["Ag", "2h", 0.5, 0.5, 0.1323], ["Ag", "2h", 0.5, 0.5, 0.3158]], "relaxed_in": "r²SCAN", "starting_structure": "a calculated one from the Alexandria database"}, "ground_state": {"method": "r²SCAN", "program": "dft", "energy_above_hull_meV_per_atom": 42, "magnetic_order": "none"}, "notes_on_the_results": {"notes": ["At Mg1, Mg2, Ag1, Ag2 and Ag3, a coarser mesh of k-points may change the gradient by up to a quarter, or by 0.04 × 10²¹ V/m² where it is small."]}, "run_times": {"this_property": ["r²SCAN single point with electric field gradients, 2 runs (10 atoms): 8 s (968 k-points) and 17 s (2,028 k-points) on 16 vCPUs (AMD EPYC)."]}}